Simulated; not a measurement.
{"formula": "CaSeO3", "space_group": "P2_1/c", "property": "quasiparticle band gap", "method": {"name": "G₀W₀ from r²SCAN, without phonons or spin–orbit coupling, but for the values that name the coupling", "program": "dft", "known_error": "In our tests on 11 crystals to which it gave over 7 eV, G₀W₀ from r²SCAN missed the measured band gap by 0.45 eV on average and by up to 0.9, and was too wide in all five oxides and too narrow in three of four fluorides."}, "notes": ["For the gap with spin–orbit coupling, each band edge is moved as the coupling moves it in r²SCAN.", "Excitons absorb light below this gap: by some tens of meV in a covalent semiconductor, by up to several tenths of an eV in an oxide, and by 1 to 4 eV where molecular ions or separate groups, such as NO₂⁻ or VO₄³⁻, hold them.", "The DFT code gives the quasiparticle levels, and our own scripts extrapolate them in plane waves and k-points and interpolate them onto a denser mesh of k-points.", "Coordinates of k are in the reciprocal axes of the conventional cell."], "caution": "The crystal's structure or ground state is in some doubt; see the notes after the results.", "structure": {"cell": {"a": 6.4, "b": 6.795, "c": 8.184, "beta": 127.21}, "sites": [["Ca", "4e", 0.1502, 0.1282, 0.3757], ["Se", "4e", 0.3548, 0.6624, 0.5976], ["O", "4e", 0.0862, 0.6853, 0.9812], ["O", "4e", 0.2108, 0.028, 0.9307], ["O", "4e", 0.3972, 0.5837, 0.8129]], "relaxed_in": "r²SCAN", "starting_structure": "a calculated one from the Materials Project"}, "values": {"band_gap_eV": 7.07, "gap_type": "indirect", "valence_top_at": "zone-boundary point k = (0.5, 0.5, −0.5)", "conduction_bottom_at": "near k = (0, 0.25, 0)", "least_direct_gap_eV": 7.36, "least_direct_gap_at": "zone-boundary point k = (0.5, 0, 0)", "numerical_error_eV": 0.08, "quasiparticle_weight_at_valence_top": 0.79, "quasiparticle_weight_at_conduction_bottom": 0.83, "gap_between_the_same_states_in_r²SCAN_eV": 4.82, "gap_between_the_same_states_with_bare_exchange_eV": 13.5, "band_gap_with_spin_orbit_eV": 7.08, "conduction_bottom_with_spin_orbit_at": "Γ", "least_direct_gap_with_spin_orbit_eV": 7.35}, "ground_state": {"method": "r²SCAN", "program": "dft", "energy_above_hull_meV_per_atom": 0, "band_gap_eV": 4.82, "magnetic_order": "none"}, "notes_on_the_results": {"notes": ["On 27 k-points, with the screening and the empty bands cut off at 100 eV, G₀W₀'s gap is an unconverged 6.72 eV. Extrapolating the mesh, from 12 and 27 points, changes that by 0.00 eV. Extrapolating the basis, by runs with harder PAW files and cutoffs of up to 260 eV on a coarser mesh, and by a remainder that is fitted to higher cutoffs in small cells, changes it by +0.35 eV. An edge lies between the mesh's points, where the correction is interpolated. The numerical error is about ±0.08 eV, mostly from the basis.", "Spin–orbit coupling changes r²SCAN's gap by under 0.02 eV.", "The remaining notes are on the crystal's structure and ground state.", "Learned potentials relaxed some other structures of this formula and put them higher, and DFT didn't calculate them, so one may still be lower."]}, "run_times": {"this_property": ["G₀W₀@r²SCAN quasiparticle energies with their ground state, 3 runs (20 atoms): from 12 s (12 k-points, 732 bands, 100 eV screening cutoff) to 37 s (2 k-points, 2,786 bands, 260 eV screening cutoff) on 16 vCPUs, summing to 78 s.", "G₀W₀@r²SCAN quasiparticle energies with their ground state, 3 runs (20 atoms, 2 k-points): from 9 s (732 bands, 100 eV screening cutoff) to 37 s (1,452 bands, 165 eV screening cutoff) on 4 vCPUs (AMD EPYC), summing to 67 s.", "r²SCAN single point with band energies, 2 runs (20 atoms, 36 k-points): 8 s (bands at 12 k-points) and 27 s (bands at 2 k-points) on 4 vCPUs (AMD EPYC).", "r²SCAN+SOC single point with band energies (20 atoms, 36 k-points, with a search for the band edges over many further k-points): 3 s on one H100 GPU.", "Together these used 28 vCPU-minutes and 3 s of an H100."]}}